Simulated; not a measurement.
{"formula": "RaGaSiH", "space_group": "P3m1", "property": "band gap", "method": {"name": "HSE06, without phonons or spin–orbit coupling, but for the values that name the coupling", "program": "dft", "known_error": "In our tests on 150 semiconductors to which it gave 1 to 4 eV, HSE06 missed the measured gap by 0.3 eV on average, and was up to about 1 eV too narrow in ionic ones."}, "notes": ["The change that spin–orbit coupling makes to the gap is from HSE06 made self-consistent with it.", "The remaining notes are on the crystal's structure and ground state.", "Nearly all the compounds of Ra from which the hull is built are copies of like elements' compounds, so a missing competing phase is likelier than usual."], "values": {"band_gap_eV": 1.08, "gap_type": "indirect", "valence_top_at": "A", "conduction_bottom_at": "M", "least_direct_gap_eV": 1.42, "least_direct_gap_at": "A", "band_gap_with_spin_orbit_eV": 1.04, "least_direct_gap_with_spin_orbit_eV": 1.38}, "structure": {"cell": {"a": 4.323, "c": 5.468}, "sites": [["Ra", "1a", 0, 0, 0], ["Ga", "1b", "1/3", "2/3", 0.4623], ["Si", "1c", "2/3", "1/3", 0.5436], ["H", "1b", "1/3", "2/3", 0.1472]], "relaxed_in": "r²SCAN", "starting_structure": "a calculated one, made by putting other elements into a structure from the Materials Project or the Crystallography Open Database, with its cell estimated from like compounds, by learned potentials and a fit to DFT's volumes"}, "ground_state": {"method": "r²SCAN", "program": "dft", "energy_above_hull_meV_per_atom": 16, "band_gap_eV": 0.88, "band_gap_with_spin_orbit_eV": 0.82, "magnetic_order": "none"}, "run_times": {"this_property": ["HSE06 single point with band energies, 2 runs (4 atoms): 4 s (48 k-points, bands at 2 k-points) and 41 s (240 k-points, bands at 4 k-points) on 16 vCPUs.", "HSE06+SOC single point with band energies (4 atoms, 48 k-points, bands at 2 k-points): 2.9 min on 16 vCPUs (Intel Xeon).", "Together these used 58 vCPU-minutes."]}}